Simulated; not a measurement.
{"series": "Guests on O's site in HfSiO4 (I4_1/amd)", "what_changes": "the guest", "about": "These values are gathered from the members' own records, and the series may have further members that aren't given here. A pair of members is compared in the methods that have both. The methods disagree on it if two put it in opposite orders, each by more than any stated margin, and it's otherwise too close to tell if one is within that margin. Signs are counted likewise. A percentage is null where the mean size is within the margin. Agreement between methods doesn't show that they're right.", "quantities": [{"quantity": "the donor level, at which it stops being positive, in eV below the conduction-band bottom", "methods_and_checks": ["Each member is one guest atom in a supercell at one k-point, corrected for the cell's size, and usually by a larger cell in r²SCAN, which in narrow gaps has four. With VASP its structures were searched for in PBEsol and relaxed in r²SCAN, with rVV10 where that is named. The hybrids HSE06 and DD-RSH-CAM, in our DFT code, start mainly from those and from each other's, and r²SCAN's levels are set against HSE06's band edges, so the three aren't independent. Spin–orbit coupling is left out. Where an element has several sites, members may be on different ones. A value that isn't settled is left out, and the members' own records have further doubts. On 104 measured levels r²SCAN was 14% of the gap off on average, which passed our mark. It missed on 3d metals on a site and in Ge. On 105 measured levels HSE06 was 13% of the gap off on average, which passed our mark. It missed on 3d metals on a site, on interstitials and in Ge. On 98 measured levels DD-RSH-CAM was 16% of the gap off on average, which passed our mark. It missed on 3d metals on a site, on interstitials, in Ge, on single acceptors, on interstitial hydrogen and on 3d metals. The tests of the method as it's run here weren't blind: the calculation, and our rules for which values count, were refined after results on those cases had been seen, though nothing was fitted to them. In earlier blind tests against measurement, all three passed our mark on hydrogen and missed it on single donors, and r²SCAN passed it on 3d metals and missed it on single acceptors. A level in the gap is never negative, so the tally of signs says nothing here."], "members": [{"member": "H", "note": "It is (+1/−1) in each method.", "r²SCAN": 1.7, "HSE06": 1.67, "DD-RSH-CAM": 2.13}, {"member": "B", "note": "It is (+1/−1) in HSE06 and DD-RSH-CAM.", "r²SCAN": 2.71, "HSE06": 2.5, "DD-RSH-CAM": 3.12}, {"member": "C", "note": "It isn't settled in DD-RSH-CAM.", "r²SCAN": 4.57, "HSE06": 4.35}, {"member": "N", "note": "It is (+4/0) in each method.", "r²SCAN": 5.88, "HSE06": 5.72, "DD-RSH-CAM": 6.29}, {"member": "F", "note": "It is (+1/−1) in each method.", "r²SCAN": 1.84, "HSE06": 1.75, "DD-RSH-CAM": 2.2}, {"member": "P", "r²SCAN": 3.99, "HSE06": 3.75, "DD-RSH-CAM": 4.37}, {"member": "S", "note": "It is (+2/0) in HSE06 and DD-RSH-CAM.", "r²SCAN": 5.57, "HSE06": 5.47, "DD-RSH-CAM": 6.09}, {"member": "Cl", "note": "It is (+1/−1) in each method.", "r²SCAN": 2.2, "HSE06": 2.14, "DD-RSH-CAM": 2.6}, {"member": "As", "note": "It was also given starting structures that our other runs suggested, which other members may have lacked.", "r²SCAN": 4.04, "HSE06": 3.84, "DD-RSH-CAM": 4.48}, {"member": "Se", "r²SCAN": 5.05, "HSE06": 5.09, "DD-RSH-CAM": 5.73}, {"member": "Br", "note": "It is (+1/−1) in HSE06 and DD-RSH-CAM. It isn't settled in r²SCAN.", "HSE06": 2.27, "DD-RSH-CAM": 2.73}], "agreement": {"margin": 0.05, "all methods": {"on_each_member's_sign": {"agree": 11, "disagree": 0}, "on_each_pair's_order": {"agree": 53, "disagree": 0, "too_close_to_tell": 1}}, "r²SCAN against HSE06": {"on_each_member's_sign": {"agree": 10, "disagree": 0}, "on_each_pair's_order": {"agree": 44, "disagree": 0, "too_close_to_tell": 1}, "mean_difference": 0.127, "mean_absolute_difference_as_percent_of_the_mean_size": 3.7, "mean_absolute_difference_in_changes_between_members_as_percent_of_their_mean_size": 6.0}, "DD-RSH-CAM against HSE06": {"on_each_member's_sign": {"agree": 10, "disagree": 0}, "on_each_pair's_order": {"agree": 45, "disagree": 0}, "mean_difference": 0.554, "mean_absolute_difference_as_percent_of_the_mean_size": 16.2, "mean_absolute_difference_in_changes_between_members_as_percent_of_their_mean_size": 5.2}}}, {"quantity": "the acceptor level, at which it turns negative, in eV above the valence-band top", "methods_and_checks": ["Each member is one guest atom in a supercell at one k-point, corrected for the cell's size, and usually by a larger cell in r²SCAN, which in narrow gaps has four. With VASP its structures were searched for in PBEsol and relaxed in r²SCAN, with rVV10 where that is named. The hybrids HSE06 and DD-RSH-CAM, in our DFT code, start mainly from those and from each other's, and r²SCAN's levels are set against HSE06's band edges, so the three aren't independent. Spin–orbit coupling is left out. Where an element has several sites, members may be on different ones. A value that isn't settled is left out, and the members' own records have further doubts. On 104 measured levels r²SCAN was 14% of the gap off on average, which passed our mark. It missed on 3d metals on a site and in Ge. On 105 measured levels HSE06 was 13% of the gap off on average, which passed our mark. It missed on 3d metals on a site, on interstitials and in Ge. On 98 measured levels DD-RSH-CAM was 16% of the gap off on average, which passed our mark. It missed on 3d metals on a site, on interstitials, in Ge, on single acceptors, on interstitial hydrogen and on 3d metals. The tests of the method as it's run here weren't blind: the calculation, and our rules for which values count, were refined after results on those cases had been seen, though nothing was fitted to them. In earlier blind tests against measurement, all three passed our mark on hydrogen and missed it on single donors, and r²SCAN passed it on 3d metals and missed it on single acceptors. A level in the gap is never negative, so the tally of signs says nothing here."], "members": [{"member": "H", "note": "It is (+1/−1) in each method.", "r²SCAN": 5.54, "HSE06": 5.58, "DD-RSH-CAM": 6.76}, {"member": "B", "note": "It is (+1/−1) in HSE06 and DD-RSH-CAM.", "r²SCAN": 4.55, "HSE06": 4.75, "DD-RSH-CAM": 5.77}, {"member": "C", "r²SCAN": 3.58, "HSE06": 3.58, "DD-RSH-CAM": 4.74}, {"member": "N", "r²SCAN": 2.62, "HSE06": 2.59, "DD-RSH-CAM": 3.8}, {"member": "F", "note": "It is (+1/−1) in each method.", "r²SCAN": 5.41, "HSE06": 5.49, "DD-RSH-CAM": 6.7}, {"member": "P", "r²SCAN": 4.08, "HSE06": 4.06, "DD-RSH-CAM": 5.17}, {"member": "S", "note": "It is (0/−2) in each method.", "r²SCAN": 6.05, "HSE06": 6.12, "DD-RSH-CAM": 7.32}, {"member": "Cl", "note": "It is (+1/−1) in each method.", "r²SCAN": 5.04, "HSE06": 5.1, "DD-RSH-CAM": 6.29}, {"member": "As", "note": "It was also given starting structures that our other runs suggested, which other members may have lacked.", "r²SCAN": 4.31, "HSE06": 4.3, "DD-RSH-CAM": 5.43}, {"member": "Se", "note": "It is (0/−2) in each method.", "r²SCAN": 5.82, "HSE06": 5.89, "DD-RSH-CAM": 7.09}, {"member": "Br", "note": "It is (+1/−1) in HSE06 and DD-RSH-CAM. It isn't settled in r²SCAN.", "HSE06": 4.97, "DD-RSH-CAM": 6.17}], "agreement": {"margin": 0.05, "all methods": {"on_each_member's_sign": {"agree": 11, "disagree": 0}, "on_each_pair's_order": {"agree": 55, "disagree": 0}}, "DD-RSH-CAM against HSE06": {"on_each_member's_sign": {"agree": 11, "disagree": 0}, "on_each_pair's_order": {"agree": 55, "disagree": 0}, "mean_difference": 1.16, "mean_absolute_difference_as_percent_of_the_mean_size": 24.4, "mean_absolute_difference_in_changes_between_members_as_percent_of_their_mean_size": 4.9}, "r²SCAN against HSE06": {"on_each_member's_sign": {"agree": 10, "disagree": 0}, "on_each_pair's_order": {"agree": 45, "disagree": 0}, "mean_difference": -0.046, "mean_absolute_difference_as_percent_of_the_mean_size": 1.2, "mean_absolute_difference_in_changes_between_members_as_percent_of_their_mean_size": 5.7}}}, {"quantity": "formation energy from the elements at 0 K, with the Fermi level in mid-gap, in eV", "methods_and_checks": ["The guest comes from its element at 0 K, and any atom that it replaces returns to its own, so no compound limits their chemical potentials. The Fermi level is in the middle of HSE06's gap, and each method has its own lowest charge there. The elements have r²SCAN's structures and magnetic orders in each method, but for weak moments and moves worth under 0.05 eV, and any change that r²SCAN found in a larger supercell is added in each. Unless it's noted otherwise, the r²SCAN and rev-vdW-DF2 values are VASP's, shifted by our DFT code's difference from it on single points in r²SCAN. The HSE06 value comes from the same code and supercells as its levels, with no dispersion forces. The rev-vdW-DF2 value comes from single points in VASP on r²SCAN's structures and spins, at each charge within 0.5 eV of the lowest in r²SCAN. HSE06's and rev-vdW-DF2's formation energies haven't been checked against measurements."], "members": [{"member": "H", "r²SCAN": 5.02, "HSE06": 4.82, "rev-vdW-DF2": 4.95}, {"member": "B", "note": "The charge in mid-gap is +2 in r²SCAN, +3 in HSE06, +2 in rev-vdW-DF2.", "r²SCAN": 8.75, "HSE06": 8.39, "rev-vdW-DF2": 8.65}, {"member": "C", "r²SCAN": 8.93, "rev-vdW-DF2": 8.94}, {"member": "N", "r²SCAN": 4.33, "HSE06": 4.36, "rev-vdW-DF2": 4.25}, {"member": "F", "r²SCAN": 0.43, "HSE06": 0.38, "rev-vdW-DF2": 0.61}, {"member": "P", "r²SCAN": 9.04, "HSE06": 8.93, "rev-vdW-DF2": 9.07}, {"member": "S", "r²SCAN": 5.72, "HSE06": 5.58, "rev-vdW-DF2": 5.72}, {"member": "Cl", "r²SCAN": 5.1, "HSE06": 5.07, "rev-vdW-DF2": 5.06}, {"member": "As", "note": "It was also given starting structures that our other runs suggested, which other members may have lacked.", "r²SCAN": 9.97, "HSE06": 9.88, "rev-vdW-DF2": 10.0}, {"member": "Se", "r²SCAN": 7.46, "HSE06": 7.3, "rev-vdW-DF2": 7.54}, {"member": "Br", "r²SCAN": 7.14, "HSE06": 6.95, "rev-vdW-DF2": 7.16}], "agreement": {"margin": 0.1, "all methods": {"on_each_member's_sign": {"agree": 11, "disagree": 0}, "on_each_pair's_order": {"agree": 54, "disagree": 0, "too_close_to_tell": 1}}, "rev-vdW-DF2 against r²SCAN": {"on_each_member's_sign": {"agree": 11, "disagree": 0}, "on_each_pair's_order": {"agree": 54, "disagree": 0, "too_close_to_tell": 1}, "mean_difference": 0.00545, "mean_absolute_difference_as_percent_of_the_mean_size": 0.9, "mean_absolute_difference_in_changes_between_members_as_percent_of_their_mean_size": 2.9}, "HSE06 against r²SCAN": {"on_each_member's_sign": {"agree": 10, "disagree": 0}, "on_each_pair's_order": {"agree": 44, "disagree": 0, "too_close_to_tell": 1}, "mean_difference": -0.13, "mean_absolute_difference_as_percent_of_the_mean_size": 2.2, "mean_absolute_difference_in_changes_between_members_as_percent_of_their_mean_size": 3.9}}}, {"quantity": "its charge with the Fermi level in mid-gap", "methods_and_checks": ["Each member is one guest atom in a supercell at one k-point, corrected for the cell's size, and usually by a larger cell in r²SCAN, which in narrow gaps has four. With VASP its structures were searched for in PBEsol and relaxed in r²SCAN, with rVV10 where that is named. The hybrids HSE06 and DD-RSH-CAM, in our DFT code, start mainly from those and from each other's, and r²SCAN's levels are set against HSE06's band edges, so the three aren't independent. Spin–orbit coupling is left out. Where an element has several sites, members may be on different ones. A value that isn't settled is left out, and the members' own records have further doubts. On 104 measured levels r²SCAN was 14% of the gap off on average, which passed our mark. It missed on 3d metals on a site and in Ge. On 105 measured levels HSE06 was 13% of the gap off on average, which passed our mark. It missed on 3d metals on a site, on interstitials and in Ge. On 98 measured levels DD-RSH-CAM was 16% of the gap off on average, which passed our mark. It missed on 3d metals on a site, on interstitials, in Ge, on single acceptors, on interstitial hydrogen and on 3d metals. The tests of the method as it's run here weren't blind: the calculation, and our rules for which values count, were refined after results on those cases had been seen, though nothing was fitted to them. In earlier blind tests against measurement, all three passed our mark on hydrogen and missed it on single donors, and r²SCAN passed it on 3d metals and missed it on single acceptors. In the tallies, a charge of 0 or two equal charges count as too close to tell."], "members": [{"member": "H", "r²SCAN": 1.0, "HSE06": 1.0, "DD-RSH-CAM": 1.0}, {"member": "B", "r²SCAN": 2.0, "HSE06": 3.0, "DD-RSH-CAM": 3.0}, {"member": "C", "r²SCAN": -1.0}, {"member": "N", "r²SCAN": -1.0, "HSE06": -1.0, "DD-RSH-CAM": -1.0}, {"member": "F", "r²SCAN": 1.0, "HSE06": 1.0, "DD-RSH-CAM": 1.0}, {"member": "P", "r²SCAN": 0.0, "HSE06": 0.0, "DD-RSH-CAM": 1.0}, {"member": "S", "r²SCAN": 0.0, "HSE06": 0.0, "DD-RSH-CAM": 0.0}, {"member": "Cl", "r²SCAN": 1.0, "HSE06": 1.0, "DD-RSH-CAM": 1.0}, {"member": "As", "note": "It was also given starting structures that our other runs suggested, which other members may have lacked.", "r²SCAN": 0.0, "HSE06": 0.0, "DD-RSH-CAM": 0.0}, {"member": "Se", "r²SCAN": 0.0, "HSE06": 0.0, "DD-RSH-CAM": 0.0}, {"member": "Br", "r²SCAN": 1.0, "HSE06": 1.0, "DD-RSH-CAM": 1.0}], "agreement": {"all methods": {"on_each_member's_sign": {"agree": 6, "disagree": 0, "too_close_to_tell": 4}, "on_each_pair's_order": {"agree": 29, "disagree": 0, "too_close_to_tell": 16}}, "HSE06 against r²SCAN": {"on_each_member's_sign": {"agree": 6, "disagree": 0, "too_close_to_tell": 4}, "on_each_pair's_order": {"agree": 33, "disagree": 0, "too_close_to_tell": 12}, "mean_difference": 0.1, "mean_absolute_difference_as_percent_of_the_mean_size": 14.3, "mean_absolute_difference_in_changes_between_members_as_percent_of_their_mean_size": 20.9}, "DD-RSH-CAM against r²SCAN": {"on_each_member's_sign": {"agree": 6, "disagree": 0, "too_close_to_tell": 4}, "on_each_pair's_order": {"agree": 29, "disagree": 0, "too_close_to_tell": 16}, "mean_difference": 0.2, "mean_absolute_difference_as_percent_of_the_mean_size": 28.6, "mean_absolute_difference_in_changes_between_members_as_percent_of_their_mean_size": 37.2}}}, {"quantity": "the distance from the guest to its nearest atom at that charge, in Å", "methods_and_checks": ["It is VASP's, in the first supercell, after a search in PBEsol, and wasn't checked against measurement. Each functional relaxes from the last one's structure, and stops once it's predicted to gain under 8 meV more (16 in r²SCAN, after its first step), so distances may be a few hundredths of an Å off its own minimum, or still the last one's."], "members": [{"member": "H", "r²SCAN": 1.54}, {"member": "B", "r²SCAN": 1.5}, {"member": "C", "r²SCAN": 1.73}, {"member": "N", "r²SCAN": 1.65}, {"member": "F", "r²SCAN": 1.68}, {"member": "P", "r²SCAN": 2.05}, {"member": "S", "r²SCAN": 1.97}, {"member": "Cl", "r²SCAN": 2.04}, {"member": "As", "note": "It was also given starting structures that our other runs suggested, which other members may have lacked.", "r²SCAN": 2.1}, {"member": "Se", "r²SCAN": 2.08}, {"member": "Br", "r²SCAN": 2.17}]}]}